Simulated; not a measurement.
{"formula": "Sr2CrReO6", "space_group": "Fm-3m", "property": "surface energy and work function", "of": {"face": "(1 1 1)", "termination": "half a plane of Cr, with SrO3 at 1.13 Å beneath it as cut"}, "method": {"name": "r²SCAN on a slab", "program": "dft", "known_error": "In our r²SCAN tests on four faces of Fe and Ni, work functions were 0.25 to 1.0 eV too low, and Fe's mean surface energy matched measurement; other magnets' are untested."}, "notes": ["The slab was started in the crystal's magnetic order, and no other was tried at the face.", "The surface stress is rough: in our test on one face of a metal, it went from 0.8 to 1.9 N/m with the mesh and the thickness.", "The moments are sizes, for each element's outermost atoms, however deep those lie. Each is within a sphere whose radius is about 0.4 of its atom's shortest bond, so a change in that bond at the face changes the value by that alone.", "The cut leaves half of one plane on each side, and a face that ends in a whole plane can have very different values.", "The cut breaks 22.7 Sr–O (2.76 Å) and 11.4 Cr–O (1.96 Å) bonds per nm², for the two new faces together.", "The slab's atoms weren't shaken in DFT, so any distortion that orders the orbitals at the face may have been missed. In our tests with a U on six faces whose ions have a choice of orbitals, shaking lowered two surface energies, by 12 and 23%.", "The slab is bare and stoichiometric. A learned potential (PET-OMat) chose its cut and starting positions, from which r²SCAN relaxed it, with its middle held. A reconstruction may have been missed, and no other thickness was tried.", "The values leave out spin–orbit coupling.", "The remaining notes are on the crystal's structure and ground state.", "Without a U, r²SCAN can turn an insulating oxide or halide with moments into a metal.", "The magnetic orders were compared without spin–orbit coupling, which is strong on Re, and can change which is lowest.", "r²SCAN can give a metal moments that are too large, or that the real one lacks, and can choose the wrong order."], "caution": "Some of these results are doubtful; see the notes after them.", "structure": {"cell": {"a": 7.809}, "sites": [["Sr", "8c", 0.25, 0.25, 0.25], ["Cr", "4a", 0, 0, 0], ["Re", "4b", 0.5, 0.5, 0.5], ["O", "24e", 0.2505, 0, 0]], "relaxed_in": "r²SCAN", "starting_structure": "a calculated one from the Materials Cloud three-dimensional crystals database, as copied in the data set Massive Atomic Diversity", "slab": {"atoms": 60, "thickness_A": 13.5, "surface_cell": {"a": 5.52, "b": 9.56, "gamma": 90.0}}}, "values": {"surface_energy_J_per_m2": 1.68, "work_function_eV": 2.72, "tensile_surface_stress_averaged_over_directions_N_per_m": -1.3, "outer_atoms_move_out_from_slab_middle_A": {"Cr": -0.31}, "moment_within_spheres_of_topmost_atoms_μB": {"Cr": 2.13, "Re": 0.49}, "their_moment_within_spheres_in_the_crystal_μB": {"Cr": 2.19, "Re": 0.82}}, "ground_state": {"method": "r²SCAN", "program": "dft", "energy_above_hull_meV_per_atom": 0, "magnetic_order": "ferrimagnetic"}, "notes_on_the_results": {"notes": ["In r²SCAN+U (U = 1 eV on Cr) the crystal is a metal. Here it's relaxed and cut without the U, which our slabs keep only for closed shells, or for magnets with a clear gap. The slab's d or f electrons may still have settled in other orbitals than the crystal's, which isn't checked directly.", "Another cut of this face gives 1.62 J/m², as the mean of its two sides."]}, "run_times": {"this_property": ["The learned potential PET-OMat, first guess at the structure, which DFT may not use (10 atoms): 10 s on 4 vCPUs (AMD EPYC).", "The learned potential PET-OMat, screening and relaxations of candidate slabs, 3 runs (at most 96 atoms): from 54 s (1 face) to 3.9 min (8 faces) on 16 vCPUs, summing to 7.2 min.", "r²SCAN relaxation in a fixed cell, 4 runs (spin-polarised, cell with vacuum): from 1.8 min (30 atoms, 49 k-points, 9 steps) to 3.5 min (60 atoms, 28 k-points, 12 steps) on 16 vCPUs (Intel Xeon), summing to 10 min.", "r²SCAN single point, 7 runs (spin-polarised): from 30 s (30 atoms, 100 k-points, cell with vacuum) to 3.9 min (20 atoms, 900 k-points) on 16 vCPUs, summing to 12 min.", "r²SCAN single point (10 atoms, 1,500 k-points, spin-polarised): 2.3 min on 4 vCPUs (Intel Xeon).", "Together these used 7.8 vCPU-hours.", "These runs were for 4 cuts of its faces together."]}}